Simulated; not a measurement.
{"property": "core-level binding energies and their shifts (XPS)", "surface": "bare amorphous InGaZnO₄", "species": "What this step leaves on the surface.", "step": "Dissociative adsorption, on bare amorphous InGaZnO₄: Ta(NMe₂)₅ dissociates at its bond to NMe₂", "equation": "Ta(NMe₂)₅ → Ta(NMe₂)₄* + NMe₂*", "notation": "A star marks what is bound to the surface. NMe₂ is dimethylamido.", "molecules": ["Ta(NMe₂)₅, pentakis(dimethylamido)tantalum (PDMAT)"], "structure_from": "r²SCAN+rVV10 in our DFT code relaxed it, after a search with a learned potential. In that functional the step's energy is -3.79 eV, where a negative one is downhill. That doesn't show that the step occurs, and the product may have lower forms.", "series": ["Core levels after a step on several surfaces: Ta(NMe₂)₅ dissociates at its bond to NMe₂, changing the surface"], "slab": "The slab was cut from a glass that the learned potential PET-MAD-S 1.6 quenched from the melt, and that r²SCAN+rVV10 relaxed to zero stress. Its lower part is held, and carries three split water molecules. That potential placed the water, and annealed the slab, and r²SCAN+rVV10 then chose among several forms. Here its cell has 51 O, 12 Zn, 12 In, 12 Ga, 36 H, Ta, 10 C and 5 N in all, on 1.16 nm², which makes 0.86 of the added species per nm². This is one patch of 1.2 nm² of one glass, whose sites differ from each other and from other patches'.", "definition": "A binding energy is the energy that takes one electron out of that atom's core shell, with the other electrons relaxed and the nuclei held, as in the main line of an X-ray photoelectron spectrum (XPS). It counts from the clean face's vacuum level, with the substrate's own lines held where they are on the clean face, as spectra are aligned in practice. A measured spectrum counts from the sample's Fermi level, and so lies several eV lower, so it's the distances between the lines here, the substrate's included, that compare with one. A shift is this line less the other, so that a positive one is a higher binding energy. Its initial-state part is the change in the depth of the shell's Kohn–Sham level without a hole, and its final-state part is the rest, which is negative where the hole is better screened. Satellites, multiplets and vibrations are left out.", "method": "Plane-wave PAW DFT in VASP 6.6.1, in r²SCAN, HSE06 and PBEsol, all on that one structure, with a cutoff of 450 eV, real-space projectors, Gaussian smearing of 0.05 eV, the Γ point, and the Coulomb kernel cut off across the vacuum. The PAW files are O, Zn, In_d, Ga_d, H, Ta_pv, C and N_GW. Each energy is the difference of two self-consistent total energies, with and without the hole (ΔSCF). The hole is spherical and has no spin, and the rest of the core is frozen. The runs have no spin. The electron leaves the slab. Our own classical correction turns the thin slab, with a hole in every cell, into a thick solid with one hole. It treats the hole as a charge in a layered dielectric (after Komsa and Pasquarello, Phys. Rev. Lett. 110, 095505, 2013), whose permittivity is the slab's own answer to a field in r²SCAN. With a hole the bands' fillings are held, with few or no empty bands, so VASP's warnings of too few bands and of their order are expected. The energy is minimised until a step gains under 3 meV, or for at most 16 steps (twice, if those still gain over 30), in PBEsol from the ground state's orbitals, and then in each other functional from the last one's. That aims at the state which grows out of the ground state, though where the hole pulls an empty level down, electrons can drift into it. Charges are Bader's, from critic2, and count the hole's own. They're only a rough guide to a shift, since a hole makes its atom's basin swell, and the border between two atoms of one element moves easily. So a species' gain of Bader electrons overstates what the hole draws from the slab, most of all where its atom is bonded to the surface. A bond here is a distance within about 0.4 Å of the sum of two covalent radii.", "scale": "The calculation gives only differences, so each functional is made to match one measured line of each element, which no shift depends on: Ta 4f7/2 at 21.6 eV from the Fermi level in tantalum (as given by the X-Ray Data Booklet), with HSE06 made to match r²SCAN on TaCl5 gas instead; N 1s at 405.52 eV in NH3 gas (as given by Jana and Herbert, 2023); C 1s at 290.84 eV in CH4 gas (as given by Wang and Chong, 2025); O 1s at 539.9 eV in H2O gas (as given by Ozaki et al., 2016); Ga 2p3/2 at 1116.4 eV from the Fermi level in gallium (as given by the X-Ray Data Booklet), with HSE06 made to match r²SCAN on GaMe3 gas instead; Zn 2p3/2 at 1021.8 eV from the Fermi level in zinc (as given by the X-Ray Data Booklet), with HSE06 made to match r²SCAN on ZnMe2 gas instead; In 3d5/2 at 443.9 eV from the Fermi level in indium (as given by the X-Ray Data Booklet), with HSE06 made to match r²SCAN on InMe3 gas instead. ", "known_errors": "Our lab check was on OH, water and small molecules on oxides, half of them on TiO₂. r²SCAN missed 14 measured shifts between two lines of one element in one sample by 0.30 eV on average, or 11% of their mean size (HSE06 by 0.31 eV and PBEsol by 0.29 eV), and by 1.1 at most, and had the right sign in 14 of the 14 of 0.2 eV or more. It missed 4 distances between lines of unlike elements by 0.34 eV on average, or 0.16% (HSE06 by 0.26 eV and PBEsol by 0.53 eV), and by 0.5 at most. That met our own marks. It had no case like this one, with such a species on this sort of substrate, so these values' errors may be larger. A transition metal's own line in a compound is less sure: r²SCAN missed 6 measured shifts of Ti, Cr, Fe and Co between gases by 0.45 eV on average, or 18% (HSE06 by 0.30 eV). The scale of Ta, Ga, Zn and In is set in a metallic crystal, and carries over to other materials less well. On such scales r²SCAN's binding energies of gases were off from measurements by -0.1 to +0.1 eV for Sn, -1.2 to -0.3 eV for Ti, -1.1 to -0.3 eV for Cr, +0.3 to +0.4 eV for Fe and +0.2 to +0.9 eV for Co (at most 0.3%), and no other element was tested. A distance between such a line and another element's has that error too, and shifts between like compounds should be surer. On the molecules by which we chose the PAW files, r²SCAN's shifts differed on average from those of all-electron PySCF, whose whole core relaxes, by 0.19 eV for Ta (6%; 3 molecules; 0.07 eV in the final-state part alone), 0.04 eV for N (1%; 8 molecules; 0.02 eV in the final-state part alone), 0.05 eV for C (1%; 10 molecules; 0.03 eV in the final-state part alone), 0.03 eV for O (2%; 8 molecules; 0.05 eV in the final-state part alone), 0.04 eV for Ga (2%; 4 molecules; 0.29 eV in the final-state part alone), 0.14 eV for Zn (6%; 3 molecules; 0.29 eV in the final-state part alone) and 0.04 eV for In (2%; 3 molecules; 0.08 eV in the final-state part alone). In tests on a few insulators and semiconductors, a line moved by 0.03 eV on average and 0.16 at most with the holes twice as far apart, at the same coverage (21 holes, in PBEsol); by 0.03 eV on average and 0.10 at most with a thicker slab (9 holes, in PBEsol); by 0.01 eV on average and 0.08 at most with a finer k-mesh (15 holes, in PBEsol); by 0.03 eV on average and 0.13 at most with a cutoff of 600 eV and exact projectors (9 holes, in r²SCAN). Between our thin slabs of one compound, the distance of the substrate's own lines from each other varies by up to about 0.4 eV (0.7 in SrTiO₃). No shift of a surface species from a free molecule was checked against measurements, and such a one also has the error of the face's vacuum level. The lines are for this coverage, and include the field of the species in the other cells. In three PBEsol tests outside metals, a quarter of the coverage moved a line by 0.14 to 0.37 eV, or 14 to 27% of the species' change to the vacuum level. A line also depends on its structure: bonds 0.02 Å shorter moved one molecule's Hf 4f by 0.22 eV.", "doubts_on_the_structure": ["Each line's atom is described by its bonds in the structure that was used."], "substrate": {"about": "Its own lines are of a hole on one atom near the clean slab's middle, which is only 5 Å under its outermost atoms, moved by their initial-state shifts to the mean of that element's atoms there.", "binding_energy_eV": {"In 3d5/2": {"r²SCAN": 450.38, "HSE06": 450.5, "PBEsol": 450.19}, "Ga 2p3/2": {"r²SCAN": 1123.01, "HSE06": 1123.15, "PBEsol": 1122.76}, "Zn 2p3/2": {"r²SCAN": 1027.16, "HSE06": 1027.3, "PBEsol": 1027.0}, "O 1s": {"r²SCAN": 536.04, "HSE06": 536.05, "PBEsol": 536.09}}, "standard_deviation_of_those_atoms'_levels_in_r²SCAN_eV": {"In": 0.25, "Ga": 0.2, "Zn": 0.23, "O": 0.27}, "electronic_permittivity_in_the_slab's_middle_in_r²SCAN": 4.1, "change_of_the_vacuum_level_from_the_clean_face's_in_r²SCAN_eV": -1.52}, "lines": [{"line": "Ta 4f7/2", "atom": "Ta1", "which_is": "Ta in C8H24N4Ta, bonded to 4 N, and to O of the surface", "atoms_like_it_with_itself": 1, "bond_lengths_ang": {"N": [1.96, 2.0, 2.05, 2.38], "surface O": [1.88]}, "height_over_the_clean_face's_outermost_heavy_atom_ang": 1.4, "binding_energy_eV": {"r²SCAN": 30.77, "HSE06": 30.8, "PBEsol": 30.19}, "shifts": [{"from": "free Ta(NMe2)5's Ta bonded to 5 N", "eV": {"r²SCAN": 1.39, "HSE06": 1.46, "PBEsol": 1.29}, "initial-state_part_in_r²SCAN_eV": 2.15, "final-state_part_in_r²SCAN_eV": -0.76}], "in_r²SCAN": {"bader_charge_without_and_with_the_hole_e": [2.61, 2.35], "species'_gain_of_bader_electrons_with_the_hole": 0.33, "correction_for_the_hole's_images_already_included_eV": 3.17}}, {"line": "N 1s", "atom": "N2", "which_is": "N in C8H24N4Ta, bonded to 2 C and Ta, and to Ga of the surface", "atoms_like_it_with_itself": 1, "bond_lengths_ang": {"C": [1.48, 1.48], "Ta": [2.38], "surface Ga": [1.94]}, "height_over_the_clean_face's_outermost_heavy_atom_ang": -0.1, "binding_energy_eV": {"r²SCAN": 404.33, "HSE06": 404.46, "PBEsol": 404.39}, "shifts": [{"from": "free Ta(NMe2)5's N bonded to 2 C and Ta (the mean of 5 such atoms, at 402.88 eV in r²SCAN, which lie from 402.74 to 403.32)", "eV": {"r²SCAN": 1.44, "HSE06": 1.52, "PBEsol": 1.34}, "initial-state_part_in_r²SCAN_eV": 2.42, "final-state_part_in_r²SCAN_eV": -0.98}], "in_r²SCAN": {"bader_charge_without_and_with_the_hole_e": [-1.27, -1.2], "species'_gain_of_bader_electrons_with_the_hole": 0.26, "correction_for_the_hole's_images_already_included_eV": 2.98}}, {"line": "C 1s", "atom": "C3", "which_is": "C in C8H24N4Ta, bonded to 3 H and N", "atoms_like_it_with_itself": 8, "bond_lengths_ang": {"H": [1.09, 1.09, 1.1], "N": [1.48]}, "height_over_the_clean_face's_outermost_heavy_atom_ang": -0.3, "binding_energy_eV": {"r²SCAN": 291.13, "HSE06": 291.22, "PBEsol": 290.97}, "shifts": [{"from": "free Ta(NMe2)5's C bonded to 3 H and N", "eV": {"r²SCAN": 0.46, "HSE06": 0.53, "PBEsol": 0.32}, "initial-state_part_in_r²SCAN_eV": 1.61, "final-state_part_in_r²SCAN_eV": -1.15}], "in_r²SCAN": {"bader_charge_without_and_with_the_hole_e": [0.41, -0.77], "species'_gain_of_bader_electrons_with_the_hole": 0.13, "range_of_the_like_atoms'_initial-state_shifts_from_this_one_eV": [-0.34, 0.22], "correction_for_the_hole's_images_already_included_eV": 2.96}}, {"line": "N 1s", "atom": "N4", "which_is": "N in C2H6N, bonded to 2 C, and to Ga of the surface", "atoms_like_it_with_itself": 1, "bond_lengths_ang": {"C": [1.47, 1.48], "surface Ga": [1.89]}, "height_over_the_clean_face's_outermost_heavy_atom_ang": 0.6, "binding_energy_eV": {"r²SCAN": 403.96, "HSE06": 404.04, "PBEsol": 404.07}, "shifts": [{"from": "free Ta(NMe2)5's N bonded to 2 C and Ta (the mean of 5 such atoms, at 402.88 eV in r²SCAN, which lie from 402.74 to 403.32)", "eV": {"r²SCAN": 1.08, "HSE06": 1.1, "PBEsol": 1.02}, "initial-state_part_in_r²SCAN_eV": 1.9, "final-state_part_in_r²SCAN_eV": -0.82}], "in_r²SCAN": {"bader_charge_without_and_with_the_hole_e": [-1.24, -1.17], "species'_gain_of_bader_electrons_with_the_hole": 0.27, "correction_for_the_hole's_images_already_included_eV": 3.02}}, {"line": "N 1s", "atom": "N5", "which_is": "N in C8H24N4Ta, bonded to 2 C and Ta", "atoms_like_it_with_itself": 1, "bond_lengths_ang": {"C": [1.45, 1.45], "Ta": [2.05]}, "height_over_the_clean_face's_outermost_heavy_atom_ang": 2.9, "binding_energy_eV": {"r²SCAN": 403.6, "HSE06": 403.68, "PBEsol": 403.72}, "shifts": [{"from": "free Ta(NMe2)5's N bonded to 2 C and Ta (the mean of 5 such atoms, at 402.88 eV in r²SCAN, which lie from 402.74 to 403.32)", "eV": {"r²SCAN": 0.72, "HSE06": 0.74, "PBEsol": 0.66}, "initial-state_part_in_r²SCAN_eV": 1.53, "final-state_part_in_r²SCAN_eV": -0.81}], "in_r²SCAN": {"bader_charge_without_and_with_the_hole_e": [-1.27, -1.2], "species'_gain_of_bader_electrons_with_the_hole": 0.24, "correction_for_the_hole's_images_already_included_eV": 3.25}}, {"line": "N 1s", "atom": "N6", "which_is": "N in C8H24N4Ta, bonded to 2 C and Ta", "atoms_like_it_with_itself": 2, "bond_lengths_ang": {"C": [1.45, 1.46], "Ta": [2.0]}, "height_over_the_clean_face's_outermost_heavy_atom_ang": 2.4, "binding_energy_eV": {"r²SCAN": 403.94, "HSE06": 404.03, "PBEsol": 404.03}, "shifts": [{"from": "free Ta(NMe2)5's N bonded to 2 C and Ta (the mean of 5 such atoms, at 402.88 eV in r²SCAN, which lie from 402.74 to 403.32)", "eV": {"r²SCAN": 1.06, "HSE06": 1.09, "PBEsol": 0.97}, "initial-state_part_in_r²SCAN_eV": 1.96, "final-state_part_in_r²SCAN_eV": -0.9}], "in_r²SCAN": {"bader_charge_without_and_with_the_hole_e": [-1.24, -1.17], "species'_gain_of_bader_electrons_with_the_hole": 0.18, "range_of_the_like_atoms'_initial-state_shifts_from_this_one_eV": [0.0, 0.22], "correction_for_the_hole's_images_already_included_eV": 3.22}}, {"line": "C 1s", "atom": "C7", "which_is": "C in C2H6N, bonded to 3 H and N", "atoms_like_it_with_itself": 2, "bond_lengths_ang": {"H": [1.09, 1.1, 1.1], "N": [1.47]}, "height_over_the_clean_face's_outermost_heavy_atom_ang": 1.5, "binding_energy_eV": {"r²SCAN": 291.08, "HSE06": 291.13, "PBEsol": 291.0}, "shifts": [{"from": "free Ta(NMe2)5's C bonded to 3 H and N", "eV": {"r²SCAN": 0.41, "HSE06": 0.44, "PBEsol": 0.36}, "initial-state_part_in_r²SCAN_eV": 1.36, "final-state_part_in_r²SCAN_eV": -0.95}], "in_r²SCAN": {"bader_charge_without_and_with_the_hole_e": [0.29, -0.77], "species'_gain_of_bader_electrons_with_the_hole": 0.16, "range_of_the_like_atoms'_initial-state_shifts_from_this_one_eV": [0.0, 0.11], "correction_for_the_hole's_images_already_included_eV": 3.09}}, {"line": "O 1s", "atom": "O8", "which_is": "surface O bonded to Zn, and to Ta of the species", "atoms_like_it_with_itself": 1, "bond_lengths_ang": {"Zn": [1.96], "species Ta": [1.88]}, "height_over_the_clean_face's_outermost_heavy_atom_ang": -0.3, "binding_energy_eV": {"r²SCAN": 535.7, "HSE06": 535.69, "PBEsol": 535.78}, "shifts": [{"from": "the substrate's own line", "eV": {"r²SCAN": -0.33, "HSE06": -0.36, "PBEsol": -0.31}, "initial-state_part_in_r²SCAN_eV": -0.18, "final-state_part_in_r²SCAN_eV": -0.15}], "in_r²SCAN": {"bader_charge_without_and_with_the_hole_e": [-1.21, -0.76], "correction_for_the_hole's_images_already_included_eV": 3.04}}, {"line": "Ga 2p3/2", "atom": "Ga9", "which_is": "surface Ga bonded to 3 O, and to N of the species", "atoms_like_it_with_itself": 2, "bond_lengths_ang": {"O": [1.82, 1.88, 1.9], "species N": [1.94]}, "height_over_the_clean_face's_outermost_heavy_atom_ang": -1.8, "binding_energy_eV": {"r²SCAN": 1122.82, "HSE06": 1122.95, "PBEsol": 1122.57}, "shifts": [{"from": "the substrate's own line", "eV": {"r²SCAN": -0.19, "HSE06": -0.2, "PBEsol": -0.19}, "initial-state_part_in_r²SCAN_eV": -0.16, "final-state_part_in_r²SCAN_eV": -0.03}], "in_r²SCAN": {"bader_charge_without_and_with_the_hole_e": [1.83, 2.18], "range_of_the_like_atoms'_initial-state_shifts_from_this_one_eV": [0.0, 0.29], "correction_for_the_hole's_images_already_included_eV": 2.87}}, {"line": "Zn 2p3/2", "atom": "Zn10", "which_is": "surface Zn bonded to 4 O", "atoms_like_it_with_itself": 1, "bond_lengths_ang": {"O": [1.92, 1.95, 1.96, 2.03]}, "height_over_the_clean_face's_outermost_heavy_atom_ang": -1.6, "binding_energy_eV": {"r²SCAN": 1027.06, "HSE06": 1027.2, "PBEsol": 1026.93}, "shifts": [{"from": "the substrate's own line", "eV": {"r²SCAN": -0.1, "HSE06": -0.1, "PBEsol": -0.07}, "initial-state_part_in_r²SCAN_eV": -0.08, "final-state_part_in_r²SCAN_eV": -0.02}], "in_r²SCAN": {"bader_charge_without_and_with_the_hole_e": [1.32, 1.91], "correction_for_the_hole's_images_already_included_eV": 2.87}}], "agreement_of_the_functionals": {"shifts_whose_sign_they_agree_on": 9, "shifts_whose_sign_they_disagree_on": 0, "other_shifts_within_0.1_eV_of_zero_in_one_or_more": 1, "their_mean_span": "0.10 eV, or 14% of the shifts' mean size"}, "clean_face's_top_atoms'_binding_energies_in_r²SCAN_eV": ["Ga bonded to 4 O, 2.5 Å deep: 1122.68", "Ga bonded to 4 O, 1.2 Å deep: 1123.17", "Zn bonded to 3 O, 3.0 Å deep: 1027.48", "Zn bonded to 3 O, 1.9 Å deep: 1028.13", "O bonded to Ga and In, 0.0 Å deep: 535.19", "O bonded to 2 Ga and Zn, 3.1 Å deep: 536.43", "O bonded to Zn and 2 Ga, 0.9 Å deep: 537.14", "O bonded to Ga, Zn and In, 2.0 Å deep: 536.06", "O bonded to Ga, Zn and In, 2.1 Å deep: 536.50", "O bonded to 3 Ga, 2.8 Å deep: 535.98", "O bonded to 3 Ga, 1.5 Å deep: 537.15", "O bonded to 2 Ga, 0.4 Å deep: 535.70"], "structure": {"about": "In Å, with z along the outward normal. The atoms with lines are numbered, and the rest of the species and the slab's nearest atoms follow.", "cell_ang": [[10.829, 0.0, 0.0], [0.318, 10.751, 0.0], [0.0, 0.0, 26.0]], "atoms": ["Ta1 0.00 0.00 0.00", "N2 -1.85 -0.06 -1.49", "C3 -2.57 1.23 -1.65", "N4 -0.05 -3.02 -0.81", "N5 -1.35 -0.50 1.47", "N6 1.58 -0.62 1.06", "C7 0.85 -3.70 0.13", "O8 0.90 -0.04 -1.65", "Ga9 -0.96 -0.40 -3.18", "Zn10 1.54 1.20 -3.02", "C -1.20 -3.92 -1.05", "H 1.20 -4.68 -0.24", "H 1.72 -3.09 0.34", "H 0.34 -3.90 1.08", "H -1.82 -3.56 -1.88", "H -1.83 -4.00 -0.17", "H -0.87 -4.94 -1.31", "C 1.61 -1.01 2.45", "C 2.93 -0.69 0.51", "H 1.95 -2.05 2.57", "H 0.62 -0.92 2.90", "H 2.31 -0.38 3.02", "H 2.94 -0.40 -0.54", "H 3.35 -1.70 0.59", "H 3.60 -0.02 1.07", "C -2.85 -1.06 -1.05", "H -1.94 1.99 -2.09", "H -2.92 1.59 -0.67", "H -3.46 1.10 -2.29", "H -3.42 -0.65 -0.22", "H -2.35 -1.96 -0.71", "H -3.56 -1.30 -1.84", "C -1.66 -1.83 1.94", "C -2.28 0.44 2.06", "H -0.97 -2.56 1.52", "H -2.68 -2.13 1.67", "H -1.59 -1.89 3.03", "H -2.19 0.44 3.16", "H -2.12 1.45 1.70", "H -3.33 0.16 1.84", "C 0.37 2.40 1.74", "N 0.03 1.91 0.41", "C 0.02 2.99 -0.56", "H 0.33 1.60 2.47", "H 1.38 2.84 1.74", "H -0.34 3.18 2.05", "H -0.79 3.69 -0.36", "H 0.98 3.54 -0.54", "H -0.12 2.61 -1.57", "O -0.22 1.12 -3.86", "O 0.14 -1.82 -3.74", "Ga 0.85 -2.87 -2.46", "O -2.09 -1.02 -4.57", "O 1.94 3.06 -3.35", "O 2.90 -0.01 -3.92", "O 5.53 -0.83 -3.08", "Zn -3.96 -1.01 -4.45", "O 1.49 6.06 -3.02", "O -0.93 4.10 -3.77", "O 2.71 -2.78 -2.28", "Zn 3.83 -1.52 -2.97", "O 3.60 -5.72 -1.36", "Ga -0.77 -2.01 -5.52", "Zn 4.86 0.84 -3.74", "O -3.52 4.49 -2.26", "Ga 3.02 -4.58 -2.62", "Ga 0.84 4.50 -3.71", "Ga 2.37 -0.26 -5.67", "O -3.14 2.91 -4.86", "Ga -2.76 4.49 -3.88", "In -1.07 2.44 -5.16", "In 3.17 3.19 -5.09", "O 2.48 1.50 -6.22"]}, "run_times": ["the ground state of a slab in VASP, in PBEsol and then r²SCAN and then HSE06, with its answer to a field (139 atoms): 1,789 s on 16 vCPUs (AMD EPYC).", "a core hole of a slab in VASP, in PBEsol and then r²SCAN and then HSE06, 10 runs (139 atoms): 1,258 to 1,848 s each on 16 vCPUs (AMD EPYC, Intel Xeon)."]}